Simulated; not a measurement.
{"formula": "CdSiP2", "space_group": "I-42d", "property": "the electronic and static permittivities, Born charges and optical vibrations at Γ", "method": {"name": "the dielectric response, starting from the crystal as relaxed in BLYP", "program": "our DFT code", "run_in": "BLYP", "as_run": ["Our DFT code calculated the response to a field and the vibrations at Γ by perturbation theory in BLYP, for the relaxed crystal. The k-mesh may be coarse for the vibrations. It wasn't refined further, since a small error in their forces would change the static permittivity by under 4%."], "by_quantity": ["birefringence: BLYP, of the electrons alone, at long wavelengths; in size", "refractive index: BLYP, of the electrons alone, at long wavelengths"], "in_general": "Perturbation theory gives the electronic permittivity and, except in most magnets, the Born charges. Where it can't take the ground state's functional, another stands in. Harmonic vibrations give the ions' part. Against measurements, r²SCAN's electronic permittivity was typically 5% off (HSE06's 2%), at worst 31% high or 66% low, and the top frequency 3%. Across 120 crystals, r²SCAN's static permittivity was typically 4% off below 20, and 21% above. Our DFT code gives the electrons' response and force constants. A repeat uses VASP. Our own scripts take slopes where runs give only forces or Berry phases, impose symmetry and sum rules, find the modes, and apply Gonze and Lee's formulas.", "caveats": ["In our tests r²SCAN's ε∞ was 7% above measurement in GaAs, but 29% in Cu₂O, whose band edge has d states."]}, "notes": ["Our DFT code calculated the response to a field and the vibrations at Γ by perturbation theory in BLYP, for the relaxed crystal. The k-mesh may be coarse for the vibrations. It wasn't refined further, since a small error in their forces would change the static permittivity by under 4%."], "caution": "Some of these results are doubtful; see the notes after them.", "structure": {"cell": {"a": 5.816, "c": 10.772}, "sites": [["Cd", "4a", 0, 0, 0], ["Si", "4b", 0, 0, 0.5], ["P", "8d", 0.297, 0.25, 0.125]], "relaxed_in": "BLYP", "starting_structure": "a calculated one from the Open Quantum Materials Database"}, "values": {"electronic_permittivity": 10.97, "static_permittivity": 14.1, "refractive_index": 3.312, "birefringence": 0.032, "lowest_optical_vibration_at_Γ_in_cm⁻¹": 69, "highest_vibration_at_Γ_without_the_longitudinal_shift_in_cm⁻¹": 426, "highest_vibration_at_Γ_with_the_longitudinal_shift_in_cm⁻¹": 452}, "notes_on_the_results": {"notes": ["Electronic permittivity ε∞, with the ions held: 11.04 in the plane of a and b and 10.83 along c, with a mean of 10.97. Well below the gap and above the vibrations, the mean gives a refractive index of 3.312, and the birefringence is 0.032, with the lower index for a field along c. In BLYP, whose gaps are usually too narrow, the least direct gap is only 1.32 eV, so the index and the figures that follow from it may be too large. In our tests r²SCAN's ε∞ was 7% above measurement in GaAs, but 29% in Cu₂O, whose band edge has d states.", "Born charges in e, as means over directions: Cd +2.20 (principal values +1.85, +2.38 and +2.38), Si +2.26, P −2.23 (principal values −2.54, −2.26 and −1.90).", "Static permittivity, with the ions free and the cell held: 14.4 in the plane of a and b and 13.6 along c, with a mean of 14.1. Of the 3.15 that the ions add to the mean, 0.91 comes from the vibration at 142 cm⁻¹ (kinetic energy 38% Cd, 33% P and 28% Si), 0.86 from that at 426 cm⁻¹ (58% Si and 42% P) and 0.39 from that at 281 cm⁻¹ (85% P). The lowest vibration that adds 0.1 or more is at 103 cm⁻¹ (38% Cd, 33% Si and 29% P), and adds 0.19. The polar vibrations' mean frequency, weighted by what each adds and taken over inverse squares, is 196 cm⁻¹. That leaves out those under 103 cm⁻¹, which together add only 0.06.", "Optical vibrations at Γ, without the longitudinal shift, in cm⁻¹: 69* (×2), 84, 103*, 142* (×2), 236* (×2), 258* (×2), 276, 281*, 292, 299, 337, 395, 396* (×2), 422*, 426* (×2). Those marked * are infrared-active. The lowest one's kinetic energy is 85% Cd and 13% P, and the highest one's 58% Si and 42% P. With the field that a long polar wave brings, the highest frequency in any direction is 452 cm⁻¹."], "on_the_method": {"caveats": ["In BLYP, whose gaps are usually too narrow, the least direct gap is only 1.32 eV, so the index and the figures that follow from it may be too large."]}}, "run_times": {"this_calculation": ["Our DFT code, BLYP DFPT Γ-point phonons, permittivity and Born charges with their ground state (8 atoms, 147 k-points, 8×8×8 k-mesh for the density and further k-points of its own for the field's response): 54 s on 16 vCPUs (Intel Xeon)."]}}